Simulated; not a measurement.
{"formula": "Ca2Co2O5", "space_group": "P2/c", "property": "relaxed structure and formation energy", "method": {"name": "r²SCAN+U (U = 2.3 eV on Co)", "program": "dft", "known_error": "On oxides and halides with a U in our tests, it missed measured formation enthalpies by 0.03 eV per atom and volumes by 1% on average. Its competing phases and elements may have used any of our builds. Put on one zero, their energies agreed within 0.13 meV per atom in nine of ten, but about one magnetic run in fifty ended in another state."}, "notes": ["DFT took every step of the relaxation. No distortion of lower symmetry was looked for, except any that an order of spins or orbitals brings, so the crystal may be unstable against one.", "The hull is built from a list of measured and predicted phases of these elements, in the same method. Most of those were relaxed by a learned potential and then loosely by DFT, which in a few left the potential's cell as it was.", "The energies of the metals with a U, and of O₂, F₂ and Cl₂, each have a shift that is fitted to measured formation enthalpies.", "A label such as Ca1 counts that element's sites, in the structure's order.", "The formation energy is relative to fcc Ca, Co's fitted energy and O₂'s fitted energy.", "A non-collinear magnetic order, of which none was calculated, may be lower.", "In our tests on oxides, the gap in r²SCAN with a U missed measured ones by 0.5 eV on average, and was about as often too wide as too narrow.", "r²SCAN+U can choose the wrong magnetic order, or give one to a crystal that really has none."], "caution": "Some of these results are doubtful; see the notes after them.", "structure": {"cell": {"a": 14.811, "b": 5.333, "c": 11.049, "beta": 90.05}, "sites": [["Ca", "4g", 0.1086, 0.0202, 0.2403], ["Ca", "4g", 0.1092, 0.486, 0.0096], ["Ca", "4g", 0.3911, 0.0212, 0.2402], ["Ca", "4g", 0.3916, 0.4874, 0.0098], ["Co", "2a", 0, 0, 0], ["Co", "2d", 0.5, 0, 0], ["Co", "2e", 0, 0.5066, 0.25], ["Co", "2f", 0.5, 0.5104, 0.25], ["Co", "4g", 0.2501, 0.4466, 0.7793], ["Co", "4g", 0.2501, 0.0454, 0.4719], ["O", "4g", 0.0113, 0.2308, 0.8737], ["O", "4g", 0.0159, 0.2701, 0.3774], ["O", "4g", 0.1395, 0.4958, 0.2177], ["O", "4g", 0.1405, 0.0247, 0.0328], ["O", "4g", 0.2497, 0.0881, 0.8093], ["O", "4g", 0.2504, 0.4046, 0.4391], ["O", "4g", 0.3606, 0.4965, 0.2177], ["O", "4g", 0.3599, 0.025, 0.0321], ["O", "4g", 0.4844, 0.2639, 0.3754], ["O", "4g", 0.4888, 0.2317, 0.8726]], "relaxed_in": "r²SCAN+U (U = 2.3 eV on Co)", "before_relaxation": {"source": "a calculated one from the Materials Project", "space_group": "P2/c", "cell": {"a": 14.775, "b": 5.367, "c": 11.146, "beta": 90.08}, "sites": [["Ca", "4g", 0.1051, 0.0132, 0.2392], ["Ca", "4g", 0.1051, 0.4874, 0.0107], ["Ca", "4g", 0.3899, 0.0164, 0.237], ["Ca", "4g", 0.3901, 0.4858, 0.0107], ["Co", "2a", 0, 0, 0], ["Co", "2d", 0.5, 0, 0], ["Co", "2e", 0, 0.5058, 0.25], ["Co", "2f", 0.5, 0.5061, 0.25], ["Co", "4g", 0.246, 0.4474, 0.783], ["Co", "4g", 0.2474, 0.0456, 0.469], ["O", "4g", 0.0137, 0.2395, 0.8735], ["O", "4g", 0.0168, 0.255, 0.3781], ["O", "4g", 0.1335, 0.496, 0.2208], ["O", "4g", 0.1366, 0.0237, 0.0308], ["O", "4g", 0.2484, 0.0867, 0.8072], ["O", "4g", 0.2482, 0.4086, 0.442], ["O", "4g", 0.3542, 0.4842, 0.2149], ["O", "4g", 0.3582, 0.0244, 0.0308], ["O", "4g", 0.4845, 0.2605, 0.3717], ["O", "4g", 0.4891, 0.2467, 0.8693]]}}, "values": {"formation_energy_eV_per_atom": -2.132, "energy_above_hull_meV_per_atom": 61, "band_gap_eV": 1.06, "gap_is_direct": false, "least_direct_gap_eV": 1.17, "density_g_per_cm3": 4.23, "volume_Å3_per_atom": 12.12, "magnetic_order": "ferrimagnetic", "kind_of_order_is_decided_in_this_method": false, "net_moment_μB_per_formula_unit": 0.0, "dimensions_of_bonding": 3, "is_polar": false, "nearest_neighbours_Å": {"Co–O": 1.8, "Ca–O": 2.3}, "neighbours": {"Ca1, Ca2, Ca3 and Ca4": "8 O at 2.30 to 2.92 Å [1 more O at 3.26 to 3.27 Å]", "Co1, Co2, Co3 and Co4": "6 O at 1.87 to 2.12 Å [CoO₆ octahedron, uneven bonds, angles 86 to 97°]", "Co5 and Co6": "4 O at 1.80 to 1.95 Å [CoO₄ tetrahedron, angles 101 to 131°]", "O1, O2, O9 and O10": "2 Co at 1.87 to 1.99 Å (165 to 169° apart) and 4 Ca at 2.39 to 2.67 Å", "O3 and O7": "2 Co (1 at 1.80 and 1 at 2.10 Å) (146° apart) and 3 Ca at 2.34 to 2.85 Å", "O4 and O8": "2 Co (1 at 1.80 and 1 at 2.11 to 2.12 Å) (144 to 145° apart) and 3 Ca (2 at 2.34 to 2.52 and 1 at 2.92 Å)", "O5 and O6": "2 Co at 1.93 to 1.95 Å (121 to 125° apart) and 2 Ca at 2.30 to 2.31 Å"}, "shortest_distances_of_other_pairs_Å": {"Ca–Co": 3.05, "Ca–Ca": 3.22, "Co–Co": 3.38}, "lowest_mixture_of_other_formulas": [{"formula": "CaCo2O4", "space_group": "Pmmn", "share_of_atoms": 0.778, "formation_energy_eV_per_atom": -1.879, "structure_is_from": "the Materials Project"}, {"formula": "CaO", "space_group": "Fm-3m", "share_of_atoms": 0.222, "formation_energy_eV_per_atom": -3.293, "structure_is_from": "the Materials Project"}], "energy_above_that_mixture_meV_per_atom": 61}, "measured": ["Measured at 300 K, in space group Pbcm: a = 5.290 Å, b = 10.955 Å and c = 14.924 Å (Zhang et al., Chemistry of Materials, 2014; COD 4002084). The relaxed volume is 0.9% larger. The relaxed crystal is less symmetric than the measured one: its cell's shape differs by strains of up to 1.1%, and its atoms are displaced by up to 0.08 Å.", "The measured magnetic order is antiferromagnetic, with a weak ferromagnetic component below 140 K, down to 1.8 K, by magnetic susceptibility, on a single crystal (Zhang et al., arXiv:1411.5615, 2014).", "A real order can be non-collinear, or repeat over a longer distance than any of the few arrangements that are calculated.", "Measured: volume 11.94 Å³/atom (240 K, diffraction)."], "notes_on_the_results": {"notes": ["The crystal's structure is within 0.1 Å of space group Pbcm.", "Through its 8 O, each Ca shares faces with 3 Ca and 3 Co, edges with 2 Co, and corners with 9 Ca and 3 Co. Through their 6 O, Co1 to Co4 each share faces with 6 Ca, edges with 2 Ca, and corners with 6 Co (Co–O–Co 144 to 169°). Through their 4 O, Co5 and Co6 each share edges with 2 Ca, and corners with 6 Ca and 4 Co (Co–O–Co 121 to 146°).", "Another structure of this formula, one from the Materials Project in space group Ima2, lies 10 meV per atom above the crystal.", "The relaxed crystal is itself among the listed phases, one from the Materials Project, and the Materials Project or the COD lists a sample in its space group.", "The magnetic order is undecided, since the runs disagree on how the lowest states rank. Its opposed Co moments are equal, as in an antiferromagnet, and it counts as ferrimagnetic only because no symmetry relates their sites.", "Occupations of the d shells' natural orbitals, out of 1 for each spin, with U = 2.3 eV on Co: Co2, majority 1.00 × 3, 0.98, 0.97 and minority 1.00, 0.43, 0.26, 0.16, 0.15; Co1, majority 1.00 × 3, 0.98, 0.97 and minority 1.00, 0.43, 0.24, 0.17, 0.16; Co4, majority 1.00 × 3, 0.98 × 2 and minority 1.00, 0.41, 0.30, 0.14 × 2; Co3, majority 1.00 × 3, 0.98 × 2 and minority 1.00, 0.40, 0.31, 0.14 × 2. Other sites are left out.", "The electrons with a U may settle in several states, and this is the lowest that a search found in this cell.", "The band gap runs from the top of the valence bands at the zone-boundary point k = (0.5, 0, 0) in the spin of the negative moments to the bottom of the conduction bands at a point near k = (0, 0.06, 0) in the other. At their nearest, the two edges' k-points lie 0.22 Å⁻¹ apart. The least direct gap within one spin lies at Γ. Here k is in the reciprocal axes of the conventional cell."]}, "run_times": {"relaxation_and_ground_state": ["The learned potential PET-OMat, first guess at the structure, which DFT may not use (72 atoms): 10 s on 4 vCPUs (Intel Xeon).", "r²SCAN+U single point, 16 runs (72 atoms, spin-polarised): from 2.3 min to 8.8 min (both of those: 24 k-points, light settings) on 16 vCPUs (AMD EPYC), summing to 73 min.", "r²SCAN+U single point, 3 runs (72 atoms, spin-polarised): from 8.6 min (24 k-points, light settings) to 67 min (120 k-points) on 32 vCPUs (AMD EPYC), summing to 97 min.", "r²SCAN+U search for the lowest filling of the orbitals, 6 runs (72 atoms, 4 k-points, spin-polarised, light settings): 87 s to 56 min each on 16 vCPUs (AMD EPYC), summing to 2.3 h.", "r²SCAN+U single point, 208 runs: from 21 s (72 atoms, 24 k-points, light settings) to 9.2 min (72 atoms, 24 k-points, spin-polarised, light settings) on 16 vCPUs, summing to 5.9 h.", "r²SCAN+U relaxation, 23 runs (spin-polarised): from 3.7 min (72 atoms, 48 k-points, 5 steps) to 38 min (72 atoms, 48 k-points, 19 steps) on 16 vCPUs (AMD EPYC), summing to 3.6 h.", "r²SCAN+U single point, with its SCF unconverged, 2 runs (72 atoms, 24 k-points, spin-polarised, light settings): 9.4 to 9.6 min each on 16 vCPUs (AMD EPYC).", "r²SCAN+U relaxation (72 atoms, 48 k-points, spin-polarised, 14 steps): 3.7 h on 16 vCPUs (Intel Xeon).", "r²SCAN+U single point with band energies, 3 runs (72 atoms, 48 k-points, spin-polarised): from 78 s (bands at 9 k-points) to 3.5 min (bands at 41 k-points) on 16 vCPUs (AMD EPYC), summing to 6.5 min.", "Together these used 325 vCPU-hours."]}}